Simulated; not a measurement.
{"formula": "Bi2CuF11", "space_group": "P-1", "property": "altermagnetism and spin splitting", "method": {"name": "r²SCAN+U (U = 3 eV on Cu)", "program": "dft", "known_error": "Its classing of a given order agreed with a second analysis for all 137 antiferromagnets in our tests, so it is as sure as the calculated order and structure."}, "notes": ["The values leave out spin–orbit coupling.", "The remaining notes are on the crystal's structure and ground state.", "In our tests on five chlorides and bromides, the gap in r²SCAN with a U was up to 1.5 eV too narrow. We have tested no fluoride, whose gap may be several eV too narrow.", "r²SCAN+U can choose the wrong magnetic order, or give one to a crystal that really has none.", "Where Cu is beyond divalent, the gap and the moments can be false: r²SCAN with a U gave both to LaCuO₃, whose films are paramagnetic metals (Wang et al., arXiv:2504.07369, 2025).", "With a U, an order of the d orbitals can distort a crystal far more than it really does."], "caution": "The crystal's structure or ground state is in some doubt; see the notes after the results.", "structure": {"cell": {"a": 7.72, "b": 7.992, "c": 8.294, "alpha": 105.88, "beta": 105.95, "gamma": 114.71}, "sites": [["Bi", "2i", 0.0952, 0.3807, 0.6927], ["Bi", "2i", 0.3111, 0.0998, 0.2012], ["Cu", "2i", 0.4177, 0.6644, 0.2513], ["F", "1a", 0, 0, 0], ["F", "1g", 0, 0.5, 0.5], ["F", "2i", 0.0244, 0.8602, 0.5558], ["F", "2i", 0.0725, 0.8692, 0.2283], ["F", "2i", 0.1908, 0.6294, 0.3104], ["F", "2i", 0.2311, 0.5649, 0.9913], ["F", "2i", 0.2932, 0.9583, 0.9552], ["F", "2i", 0.2952, 0.352, 0.2196], ["F", "2i", 0.3522, 0.3247, 0.7958], ["F", "2i", 0.3811, 0.6732, 0.7395], ["F", "2i", 0.399, 0.246, 0.4852], ["F", "2i", 0.4722, 0.97, 0.293]], "relaxed_in": "r²SCAN+U (U = 3 eV on Cu)", "starting_structure": "a calculated one from the Alexandria database"}, "values": {"is_altermagnet": false, "largest_spin_moment_within_a_sphere_μB": 0.78}, "ground_state": {"method": "r²SCAN+U", "program": "dft", "energy_above_hull_meV_per_atom": 66, "magnetic_order": "antiferromagnetic"}, "notes_on_the_results": {"notes": ["In the calculated order, spins are parallel out to 5.56 Å, and opposed in all of the Cu–Cu pairs at 5.60 Å and in none at 7.33 Å. The real crystal's pattern can be another.", "It isn't an altermagnet, since a translation takes one spin's atoms to the other's, which makes the two spins' bands the same at every k-point. None of the orders that were searched is one.", "The remaining notes are on the crystal's structure and ground state.", "The crystal's relaxation began in space group Ibam with 28 atoms in the primitive cell, and didn't keep that symmetry.", "The ground state's band edges weren't searched for again with spin–orbit coupling, so its gap with that may be too wide."]}}